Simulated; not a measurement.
{"formula": "NbOF3", "space_group": "Cmcm", "property": "point defect", "of": {"defect": "Cl on O's site"}, "method": {"name": "r²SCAN+rVV10 supercell at one k-point, searched from several starting structures in PBEsol, relaxed in VASP, given its energies by single points in our DFT code, corrected for its size, and set against HSE06's band edges", "program": "VASP 6.6.1 for the supercells' structures, with our DFT code for their energies, our DFT code for the band edges and the permittivity, and pydefect 0.10.1 for the correction", "known_error": "Twenty donors' levels were 0.15 eV from measured ones on average, but the seven deeper than 0.1 eV were 0.4 off and the worst 1.4; formation energies were 0.5 eV off for Schottky and Frenkel pairs, nearly all in halides, and a like calculation of neutral oxygen vacancies was 0.8 eV off. All those tests but the oxygen vacancies' had VASP's energies for the supercells, and not our DFT code's. The cells weren't relaxed again in our DFT code, which would usually change the energies only slightly."}, "notes": ["Charges from +1 to −1 were calculated, in a supercell of 80 atoms whose images lie 11.1 Å apart. There, at one mean-value k-point, away from Γ, VASP relaxed ten defect structures with PBEsol, and then, with r²SCAN+rVV10, the best at each charge that the defect held. A relaxation stops, often at its first step in the second functional, once it is predicted to gain under 4 meV more in the first or 8 meV in the second, and that gain is counted. One that runs out of steps may have up to 50 meV left. The size correction (after Kumagai and Oba) uses a static permittivity of 5 to 161 by axis.", "Only the nearest neighbours are listed, so longer bonds may be left out. In such a compound of Nb, HSE06's gap may be too wide as well as too narrow, and the levels' depths err with it. The edges' error also passes into the formation energies of charged states, and of those with a shallow or localised carrier.", "The remaining notes are on the crystal's structure and ground state.", "In a wide-gap oxide of Ti, V, Nb, Ta, Mo or W, the gap in r²SCAN+rVV10 is typically 0 to 15% below the measured edge of absorption, by our tests."], "caution": "Some of these results are doubtful; see the notes after them.", "structure": {"cell": {"a": 8.184, "b": 5.575, "c": 5.615}, "sites": [["Nb", "4c", 0, 0.2236, 0.25], ["O", "4a", 0, 0, 0], ["F", "4b", 0, 0.5, 0], ["F", "8g", 0.224, 0.2902, 0.25]], "relaxed_in": "r²SCAN+rVV10", "starting_structure": "a calculated one from the Open Quantum Materials Database"}, "values": {"host_band_gap_eV": 4.04, "stable_charges": [1, 0], "further_charges_may_be_stable": true, "transition_levels": [{"charges": "+1/0", "above_valence_band_eV": null, "below_conduction_band_eV": null}], "formation_energy_with_fermi_level_at_valence_band_top_eV": {"+1": -2.32, "0": null}, "formation_energy_with_fermi_level_in_mid_gap_eV": -0.3, "growth_for_these_energies": {"favours_the_defect": "most", "chemical_potentials_from_elements_at_0_K_eV": {"Cl": -1.85, "O": -3.89}, "in_equilibrium_with": ["solid NbF₅ from the Materials Project", "solid Nb₃Cl₈ from the Materials Project", "solid Nb₂F₅ from the Materials Project"]}, "unpaired_electrons": {"+1": 0, "0": 1}}, "ground_state": {"method": "r²SCAN+rVV10", "program": "our DFT code", "energy_above_hull_meV_per_atom": 0, "magnetic_order": "none"}, "notes_on_the_results": {"notes": ["Aligned by the mean electrostatic potential, HSE06's valence-band top lies 0.71 eV below r²SCAN+rVV10's, and its conduction-band bottom 0.36 eV above r²SCAN+rVV10's, whose gap is 2.98 eV with the supercell's settings. Unless it is said below, a deep level stays put while those edges move, so its depth changes by that edge's shift.", "The formation energies and levels are from single points in our DFT code with r²SCAN+rVV10, at the same k-point, on the structures that VASP relaxed: the perfect cell's and the defect's at charges of +1, 0 and −1, and also as the trapped electron distorts it. The elements' energies are our DFT code's too, as the chemical potentials are. The structures, the spins, the orbitals that decide which states count and the relaxation that follows a capture are VASP's. So are r²SCAN's own gap and band edges above.", "It isn't known whether the defect can turn negative.", "At a charge of +1, it has 2 Nb at 2.34 Å, 3 F at 2.65 to 2.69 Å and 1 O at 2.74 Å, where O had 2 Nb at 1.88 Å, 1 F at 2.79 Å and 1 O at 2.81 Å, and lies 0.7 Å off the site. At a charge of 0 the defect has the localised electron. 30% of its orbital is on one Nb, with 51% in all on three more Nb, up to 5.3 Å away. The first Nb's 2 bonds to O, of 1.87 to 1.98 Å, change by between −0.04 and +0.04 Å, and its 4 bonds to F, of 1.90 to 2.09 Å, lengthen by between 0.01 and 0.09 Å.", "The following capture's numbers are only for information, and aren't settled, since the energy of one of its two charges isn't. At a charge of 0 the defect can capture a hole from the valence-band top, which frees 3.63 eV. The atoms then move, by 1.9 amu^½ Å in mass-weighted distance, and give 0.67 eV to phonons, so the emission peaks at 2.97 eV. Of that relaxation, 0.50 eV is the correction for the cell's size, mostly for the ions' polarisation beyond it. The motion and its forces are only those within the cell. By the forces that set off that motion, the phonons' mean energy is 70 meV, and so the Huang–Rhys factor is 9.5. That makes the band 0.51 eV wide at half its height in the cold, and 0.54 eV at 300 K. The two states' parabolas cross 3.3 eV up, which is the classical barrier to capture without light. Any error in HSE06's gap passes into these energies.", "At a charge of −1 the extra electrons spread widely from each of the search's usual starting structures that settled in PBEsol, whose conduction band lies too low. So three distorted starting structures were relaxed again at a k-point where that band lies 0.74 eV higher. None gave a settled structure with those electrons localised in the gap. A DX centre isn't ruled out.", "At a charge of 0 the electron is loosely trapped. In our tests such ones came out up to 1.1 eV deeper than in HSE06, so that charge's energy and levels aren't settled.", "These numbers aren't settled, and are only for information. With the Fermi level at the valence-band top, the formation energy came out at 1.31 eV at a charge of 0. A localised carrier's energy is from an orbital of the distorted cell without it, and moves with its band edge from r²SCAN to HSE06. Counted from the valence-band top, the runs put the level (+1/0) at 3.63 eV.", "Cl₂, F₂ and O₂ are taken as no richer than at 1000 K and 1 bar, and all else is at 0 K. With the Fermi level less than 2.32 eV above the valence-band top its energy is below zero, so it would form until it had pushed the Fermi level back. The supercell's shape and volume were held, and the strain around this Cl reaches its images, so the formation energies may be too high or too low."]}, "run_times": {"this_property": ["Our DFT code, r²SCAN single point, 2 runs (10 atoms): 5 s (72 k-points) and 8 s (300 k-points) on 4 vCPUs (AMD EPYC).", "Our DFT code, r²SCAN single point with band energies, 2 runs (10 atoms, 72 k-points): 7 s (bands at 4 k-points) and 9 s (bands at 92 k-points) on 4 vCPUs (AMD EPYC).", "Our DFT code, HSE06 single point (10 atoms, 48 k-points): 16 s on 16 vCPUs (AMD EPYC).", "Our DFT code, r²SCAN single point with band energies (10 atoms, 180 k-points, bands at 4 k-points): 6 s on 4 vCPUs (AMD EPYC).", "Our DFT code, r²SCAN DFPT Γ-point phonons, permittivity and Born charges with their ground state (10 atoms, 72 k-points, further k-points of its own for the field's response): 31 s on 16 vCPUs (AMD EPYC).", "pydefect, finite-size charge corrections, 13 runs: 2 to 4 s each on 4 vCPUs, summing to 35 s.", "Our DFT code, r²SCAN+rVV10 single point, 5 runs (80 atoms, 1 k-point): from 22 s (charged cell) to 2.4 min (spin-polarised) on 4 vCPUs (Intel Xeon), summing to 5.0 min.", "Our DFT code, r²SCAN+rVV10 single point with band energies, 2 runs (10 atoms, 180 k-points): 15 s (bands at 4 k-points) and 46 s (bands at 18 k-points) on 4 vCPUs (Intel Xeon).", "Its runs, timed or not, include those on the perfect crystal, and any on an element, but not those behind its hull of competing phases."]}}